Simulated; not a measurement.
{"formula": "CuRh2O4", "space_group": "I4_1/amd", "property": "electric field gradients and quadrupole couplings", "method": {"name": "r²SCAN", "program": "dft", "known_error": "In our tests on 74 crystals, none a known magnet or with a U, 83 quadrupole couplings lay typically 10% from the measured ones, but small ones can be far off, and in four salts with nearly degenerate d orbitals Fe's Mössbauer splittings were mostly 1.6 to 3 times too large."}, "notes": ["The gradients are for atoms at rest. Vzz is the tensor's principal value of largest size. A coupling is the size of eQVzz/h, for the isotope's tabulated quadrupole moment Q (Stone, IAEA, INDC(NDS)-0833, 2021).", "The gradients are those of the magnetic state, whose order, uneven filling of the orbitals or slight distortion can give a site a gradient or an asymmetry that the structure's symmetry forbids. Where it makes a site's atoms differ, the largest is given. An NQR line leaves out the hyperfine field of that order, which would split it.", "The remaining notes are on the crystal's structure and ground state.", "A real form can lie above another if it is made at high pressure or temperature. DFT can also misrank two forms, as r²SCAN puts rutile above anatase, and hcp Co above bcc.", "r²SCAN binds monovalent Cu in oxides too weakly against divalent Cu and the metal, by about 0.1 eV for each Cu atom in our test against measurement. So it makes Cu₂O unstable against CuO and Cu, though the real one is stable.", "Without a U, r²SCAN can turn an insulating oxide or halide with moments into a metal.", "r²SCAN can give a metal moments that are too large, or that the real one lacks, and can choose the wrong order."], "caution": "Some of these results are doubtful; see the notes after them.", "values": {"sites": {"Cu": {"Vzz_1e21_V_per_m2": -9.73, "asymmetry": 0.0, "Vzz_axis": "along c", "isotope": "63Cu", "quadrupole_coupling_size_MHz": 51.7, "highest_NQR_line_MHz": 25.9}, "Rh": {"Vzz_1e21_V_per_m2": 3.5, "asymmetry": 0.65}, "O": {"Vzz_1e21_V_per_m2": -0.61, "asymmetry": 0.93, "isotope": "17O", "quadrupole_coupling_size_MHz": 0.378, "highest_NQR_line_MHz": 0.101}}}, "structure": {"origin_choice": 2, "cell": {"a": 6.155, "c": 8.045}, "sites": [["Cu", "4a", 0, 0.75, 0.125], ["Rh", "8d", 0, 0, 0.5], ["O", "16h", 0, 0.0326, 0.2473]], "relaxed_in": "r²SCAN", "starting_structure": "a measured one from the Crystallography Open Database"}, "ground_state": {"method": "r²SCAN", "program": "dft", "energy_above_hull_meV_per_atom": 19, "magnetic_order": "ferromagnetic"}, "notes_on_the_results": {"notes": ["By Löwdin's projections, Cu's d orbitals hold 9.46 electrons, and dxy + dx²−y² − (dxz + dyz)/2 − dz² is −0.36, with z along the axis of Vzz. These counts move charge from anions to cations, so they compare only between sites with like neighbours, and to about 0.03 electron. A positive imbalance makes Vzz more positive, but uneven p orbitals, which aren't counted, often outweigh it.", "At Rh and O, a coarser mesh of k-points may change the gradient by up to a quarter, or by 0.04 × 10²¹ V/m² where it is small.", "Where the asymmetry is near 1, Vzz's sign and axis say little.", "The remaining notes are on the crystal's structure and ground state.", "The crystal lies 19 meV per atom above another structure of this formula, one built by analogy with a form of NaRh₂O₄, in space group Pnma."]}, "run_times": {"this_property": ["r²SCAN single point with electric field gradients, 2 runs (14 atoms, spin-polarised): 15 s (600 k-points) and 40 s (11×11×11 k-mesh) on 16 vCPUs.", "r²SCAN single point (14 atoms, 576 k-points, spin-polarised): 37 s on 16 vCPUs (AMD EPYC).", "Together these used 25 vCPU-minutes."]}}